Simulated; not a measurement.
{"formula": "Y4GeTe4", "space_group": "C2/m", "property": "point defect", "of": {"defect": "I on Te's site", "site": ["Te", "4i", 0.3987, 0, 0.5952]}, "method": {"name": "r²SCAN+rVV10 supercell at one k-point, searched from several starting structures in PBEsol, corrected for its size, and set against HSE06's band edges", "program": "VASP 6.6.1, with our DFT code for the band edges and the permittivity, and pydefect 0.10.1 for the correction", "known_error": "Twenty donors' levels were 0.15 eV from measured ones on average, but the seven deeper than 0.1 eV were 0.4 off and the worst 1.4; formation energies were 0.5 eV off for Schottky and Frenkel pairs, nearly all in halides, and a like calculation of neutral oxygen vacancies was 0.8 eV off; those tests had no host whose gap r²SCAN closes."}, "caution": "Some of these results are doubtful; see the notes after them.", "structure": {"cell": {"a": 14.326, "b": 4.29, "c": 10.53, "beta": 120.02}, "sites": [["Y", "4i", 0.1922, 0, 0.2917], ["Y", "4i", 0.4102, 0, 0.0944], ["Ge", "2a", 0, 0, 0], ["Te", "4i", 0.1945, 0, 0.7979], ["Te", "4i", 0.3987, 0, 0.5952]], "relaxed_in": "r²SCAN+rVV10", "starting_structure": "a guess, made by putting other elements into another crystal's structure, and relaxing or resizing it with learned potentials"}, "values": {"host_band_gap_eV": 0.17, "stable_charges": [1, 0], "transition_levels": [{"charges": "+1/0", "above_valence_band_eV": 0.17, "below_conduction_band_eV": 0.01, "kind": "shallow donor"}], "formation_energy_with_fermi_level_at_valence_band_top_eV": {"+1": -0.26, "0": -0.09}, "formation_energy_with_fermi_level_in_mid_gap_eV": -0.17, "growth_for_these_energies": {"favours_the_defect": "most", "chemical_potentials_from_elements_at_0_K_eV": {"I": -1.56, "Te": -1.62}, "in_equilibrium_with": ["solid YI₃ from the Materials Project", "solid Y₅GeTe₅ from Alexandria", "solid Y₃GeTe₂ (structure by analogy)"]}}, "ground_state": {"method": "r²SCAN+rVV10", "program": "our DFT code", "energy_above_hull_meV_per_atom": 0, "magnetic_order": "none"}, "notes_on_the_results": {"notes": ["Charges from +1 to −1 were calculated, in a supercell of 54 atoms whose images lie 11.3 Å apart. There, at one mean-value k-point, away from Γ, VASP relaxed eleven defect structures with PBEsol, and then, with r²SCAN+rVV10, the best at each charge that the defect held. A relaxation stops, often at its first step in the second functional, once it is predicted to gain under 4 meV more in the first or 8 meV in the second, and that gain is counted. One that runs out of steps may have up to 50 meV left. The size correction (after Kumagai and Oba) uses a static permittivity of 17 to 24 by axis, from our DFT code's perturbation theory with r²SCAN. That functional gives this crystal next to no gap, so the permittivity is a rough one, from a coarse k-mesh that avoids the points of high symmetry. Of two sites it is on the one that is lowest at a charge of +1, by 0.28 eV in PBEsol. Its other charges were started only there, and on another site its levels may differ.", "Aligned by the mean electrostatic potential, HSE06's valence-band top lies 0.13 eV below r²SCAN+rVV10's, and its conduction-band bottom 0.05 eV above r²SCAN+rVV10's, whose gap is 0.00 eV with the supercell's settings. Since its bands meet or nearly do, r²SCAN+rVV10's edges needn't be the same states as HSE06's, so whatever rests on them is rough. Spin–orbit coupling is left out, and may narrow that gap by up to a few tenths of an eV. Unless it is said below, a deep level stays put while those edges move, so its depth changes by that edge's shift.", "The level (+1/0) is shallow: no deeper state of its electron was found by a search that began in PBEsol, and a hydrogen-like model with a calculated band mass of 0.25 free-electron masses binds it by under 0.01 eV.", "At a charge of +1, it has 4 Y at 3.16 to 3.22 Å, where Te had 4 Y at 3.04 to 3.08 Å.", "At a charge of −1 the extra electrons spread widely from each of the search's usual starting structures that settled in PBEsol, whose conduction band lies too low. So four distorted starting structures were relaxed again at a k-point where that band lies 0.29 eV higher. None gave a settled structure with those electrons localised in the gap. A DX centre isn't ruled out.", "I₂ is taken as no richer than at 1000 K and 1 bar, and all else is at 0 K. When neutral it costs about nothing, so it mixes freely with the host.", "With so narrow a gap in r²SCAN the bands are far from parabolic, so the band mass is rough, and so is a shallow level's depth. Only the nearest neighbours are listed, so longer bonds may be left out.", "The remaining notes are on the crystal's structure and ground state.", "The ground state's bands, in r²SCAN+rVV10, touch or overlap only slightly, and that functional can close a real gap."]}, "run_times": {"this_property": ["Our DFT code, r²SCAN single point (9 atoms, 36 k-points): 16 s on 4 vCPUs (Intel Xeon).", "Our DFT code, r²SCAN single point (9 atoms, 300 k-points): 16 s on 16 vCPUs (Intel Xeon).", "Our DFT code, r²SCAN single point with band energies, 2 runs (9 atoms, 180 k-points): 9 s (bands at 27 k-points) and 21 s (bands at 233 k-points) on 16 vCPUs.", "Our DFT code, r²SCAN single point with band energies (9 atoms, 81 k-points, bands at 4 k-points): 22 s on 4 vCPUs (Intel Xeon).", "Our DFT code, HSE06 single point with band energies, 2 runs (9 atoms, 81 k-points, bands at 5 k-points): 3.5 to 4.8 min each on 16 vCPUs.", "Our DFT code, r²SCAN DFPT permittivity and Born charges with their ground state (9 atoms, 30 k-points): 2.5 min on 16 vCPUs (Intel Xeon).", "Our DFT code, r²SCAN DFPT Γ-point phonons with their ground state (9 atoms, 30 k-points): 4.7 min on 16 vCPUs (AMD EPYC).", "pydefect, finite-size charge corrections, 10 runs: 2 to 3 s each on 4 vCPUs, summing to 25 s.", "Its runs, timed or not, include those on the perfect crystal, and any on an element, but not those behind its hull of competing phases."]}}